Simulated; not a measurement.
{"formula": "Ba5Ta2O9(O2)", "space_group": "C2/c", "property": "Seebeck coefficient against doping and temperature", "of": {"carriers": "holes"}, "method": {"name": "Boltzmann equation at a constant relaxation time, on HSE06's bands with spin–orbit coupling, as our own script fitted them to its levels and r²SCAN's", "program": "The DFT code and BoltzTraP2 26.3.1", "known_error": "In our only tests with gaps over 1 eV in r²SCAN, on three oxides and TiCoSb, whose gaps reach 2.2 eV, it fell short of all 14 measured coefficients, typically by a third. Our checks add no k-points between the lines that a note describes, so a value can occasionally be off by several times what they show, above all where many bands cross near an edge, as in a supercell."}, "notes": ["Each mass is that of one parabolic band with as many holes and the same conductivity or Seebeck coefficient.", "While one sign of carrier conducts, the coefficient depends on how the relaxation time changes with energy, and not on its length. The second set of values has scattering in proportion to the density of states, which in doped crystals missed measurements by more, nearly always falling short, and sometimes had the wrong sign.", "The highest power factor is sought among the dopings of 10¹⁷ to 10²¹ per cm³ that give the coefficient the carriers' own sign, and leave the Fermi level within 0.5 eV of the gap.", "Doping only moves the Fermi level in the static crystal's bands, which is crude at 10²¹ per cm³. Phonon drag and polarons are left out, and whether the crystal can be so doped or so heated isn't calculated.", "The remaining notes are on the crystal's structure and ground state.", "In a wide-gap oxide of Ti, V, Nb, Ta, Mo or W, the gap in r²SCAN is typically 0 to 15% below the measured edge of absorption, by our tests."], "caution": "Some of these results are doubtful; see the notes after them.", "values": {"net_doping_per_cm3": [1e+18, 1e+19, 1e+20, 1e+21], "seebeck_coefficient_microvolt_per_K": {"300 K": [660, 462, 264, 73], "600 K": [708, 509, 310, 106], "900 K": [727, 529, 330, 123]}, "seebeck_coefficient_with_scattering_by_density_of_states_microvolt_per_K": {"300 K": [647, 448, 249, 51], "600 K": [688, 489, 290, 82], "900 K": [709, 510, 311, 102]}, "seebeck_coefficient_by_axis_microvolt_per_K": {"best conducting": {"300 K": [662, 464, 266, 76], "600 K": [710, 512, 313, 110], "900 K": [730, 532, 332, 126]}, "second": {"300 K": [658, 460, 262, 69], "600 K": [704, 505, 306, 101], "900 K": [723, 525, 325, 118]}, "third": {"300 K": [null, null, null, null], "600 K": [null, null, null, null], "900 K": [null, null, null, null]}}, "conductivity_over_relaxation_time_1e18_per_ohm_m_s": {"300 K": [0.0064, 0.064, 0.63, 5.3], "600 K": [0.0048, 0.048, 0.47, 3.8], "900 K": [0.0035, 0.035, 0.34, 2.8]}, "conductivity_over_relaxation_time_by_axis_1e18_per_ohm_m_s": {"best conducting": {"300 K": [0.01, 0.1, 1.0, 8.8], "600 K": [0.0081, 0.081, 0.79, 6.6], "900 K": [0.0059, 0.059, 0.58, 4.8]}, "second": {"300 K": [0.0087, 0.086, 0.85, 7.0], "600 K": [0.0064, 0.064, 0.63, 5.0], "900 K": [0.0045, 0.045, 0.44, 3.6]}, "third": {"300 K": [null, null, null, null], "600 K": [null, null, null, null], "900 K": [null, null, null, null]}}, "fermi_level_below_the_valence_band_top_eV": {"300 K": [-0.15, -0.09, -0.02, 0.07], "600 K": [-0.34, -0.22, -0.1, 0.05], "900 K": [-0.55, -0.37, -0.19, 0.01]}, "conductivity_mass_in_electron_masses": {"300 K": [4.4, 4.4, 4.5, 5.4], "600 K": [5.8, 5.8, 6.0, 7.3], "900 K": [8.1, 8.1, 8.2, 10]}, "seebeck_mass_in_electron_masses": {"300 K": [3.6, 3.6, 3.5, 2.5], "600 K": [2.6, 2.6, 2.6, 1.9], "900 K": [2.0, 2.0, 2.0, 1.6]}, "highest_power_factor_over_relaxation_time_1e10_W_per_m_K2_s": {"300 K": 5.3, "600 K": 6.3, "900 K": 5.5}, "doping_at_that_power_factor_per_cm3": {"300 K": 3e+20, "600 K": 4e+20, "900 K": 4e+20}, "seebeck_coefficient_at_that_power_factor_microvolt_per_K": {"300 K": 178, "600 K": 193, "900 K": 201}, "gap_of_these_bands_eV": 4.63}, "structure": {"cell": {"a": 6.081, "b": 10.473, "c": 18.379, "beta": 91.6}, "sites": [["Ba", "4e", 0, 0.1628, 0.25], ["Ba", "8f", 0.0013, 0.4992, 0.3615], ["Ba", "8f", 0.0102, 0.1641, 0.4771], ["Ta", "8f", 0.0086, 0.1674, 0.6702], ["O", "4e", 0, 0.6859, 0.25], ["O", "8f", 0.0271, 0.0067, 0.6234], ["O", "8f", 0.1055, 0.4635, 0.5008], ["O", "8f", 0.2069, 0.2438, 0.8925], ["O", "8f", 0.2187, 0.0972, 0.757], ["O", "8f", 0.2403, 0.256, 0.3722]], "relaxed_in": "r²SCAN", "starting_structure": "a guess, made by putting other elements into another crystal's structure, and relaxing or resizing it with learned potentials"}, "ground_state": {"method": "r²SCAN", "program": "dft", "energy_above_hull_meV_per_atom": 0, "magnetic_order": "none"}, "notes_on_the_results": {"notes": ["The bands are r²SCAN's, corrected by a fit to HSE06's own levels at 34 k-points. Near the edges the fit misses a point that is left out of it by about 5 meV, on average.", "The bands have a gap of 4.63 eV.", "The sums count the calculated bands' states within 1.2 eV of the band edges, with BoltzTraP2's limit on the Fermi function's argument (fd._FD_XMAX) set to 60. For the second set, our script finds the mean squared velocity at each energy in bins of 0.005 meV, on up to eight randomly shifted k-meshes.", "BoltzTraP2 interpolated the bands from 1,075 k-points that symmetry leaves distinct, and misses further points near the edges by about 1 meV. The crystal's lattice planes lie up to 18.4 Å apart, so each k-point near a band edge was put on a line of 16 across the zone, at right angles to those planes. As a check, the sums were repeated with lines of half as many, and with a Fourier series that is smoother from one line to the next, each time with other random shifts. That changes the given tables of Seebeck coefficients and conductivities by 4% or less, with a coefficient's size taken as at least 86 μV/K and at most 500. Any that it changes by over 5%, or doesn't give, is null, as is an axis's coefficient wherever its conductivity is. So is any mass or power factor that rests on one, or itself changes by over 10%, or whose best doping isn't settled. The values along an axis are null wherever it conducts under 2% as well as the best, since the fit's errors of a few meV can exceed the bands' own dispersion along it.", "The values without an axis are for grains of all orientations side by side. In so low a symmetry the axes are the conductivity's principal ones, which are found anew at each doping and temperature. It can conduct under 5% as well along the third as it does at best, so the coefficient there is of little use."]}, "run_times": {"this_property": ["r²SCAN+SOC single point with band energies, 6 runs (36 atoms, 24 k-points): from 22 s (bands at 4 k-points) to 96 s (bands at 50 k-points) on 16 vCPUs (AMD EPYC), summing to 6.4 min.", "Gaussian-process model of a hybrid's correction to the bands, 3 runs: 1 to 2 s each on 4 vCPUs (AMD EPYC), summing to 5 s.", "HSE06+SOC single point with band energies, 5 runs (36 atoms, 9 k-points, bands at 6 k-points, light settings): 2.5 to 2.8 min each on 32 vCPUs (AMD EPYC), summing to 13 min.", "r²SCAN+SOC single point with band energies, 19 runs (36 atoms, 24 k-points): from 83 s (bands at 51 k-points) to 13 min (bands at 50 k-points) on 16 vCPUs (Intel Xeon), summing to 77 min.", "BoltzTraP2, band interpolation and Boltzmann transport, 3 runs (36 atoms, 26 bands): from 43 s (543 irreducible k-points) to 2.0 min (1,075 irreducible k-points) on 4 vCPUs (AMD EPYC), summing to 4.3 min.", "Together these used 29 vCPU-hours."]}}